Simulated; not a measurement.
{"formula": "Au8InSb2", "space_group": "P-1", "property": "Mössbauer parameters", "of": {"nucleus": "197Au"}, "method": {"name": "r²SCAN", "program": "dft", "known_error": "Those of linear gold(I) were 11 to 38% too small, and those of square-planar gold(III) up to 1.9 mm/s off, most of all where the measured one is near zero."}, "notes": ["Spin–orbit coupling is left out, which can move the gradients at and beside Au, In and Sb. In our tests it moved some heavy elements' by next to nothing, and Bi's in Bi₂Se₃ by over half.", "Where the asymmetry is near 1, the signs and Vzz's axis say little."], "structure": {"cell": {"a": 5.5, "b": 5.71, "c": 8.149, "alpha": 84.12, "beta": 85.71, "gamma": 64.71}, "sites": [["Au", "2i", 0.0689, 0.1957, 0.6641], ["Au", "2i", 0.1848, 0.6491, 0.6587], ["Au", "2i", 0.3636, 0.9166, 0.3921], ["Au", "2i", 0.3746, 0.2535, 0.9162], ["In", "1a", 0, 0, 0], ["Sb", "2i", 0.3465, 0.371, 0.2306]], "relaxed_in": "r²SCAN", "starting_structure": "a calculated one from the Alexandria database"}, "values": {"sites": {"Au1": {"isomer_shift_mm_per_s": null, "quadrupole_splitting_mm_per_s": 1.38, "Vzz_1e21_V_per_m2": 11.7, "asymmetry": 0.83, "Vzz_axis": "at 79° to its shortest bond (to Sb)"}, "Au2": {"isomer_shift_mm_per_s": null, "quadrupole_splitting_mm_per_s": 1.79, "Vzz_1e21_V_per_m2": 15.9, "asymmetry": 0.63, "Vzz_axis": "at 90° to its shortest bond (to Sb)"}, "Au3": {"isomer_shift_mm_per_s": null, "quadrupole_splitting_mm_per_s": -1.3, "Vzz_1e21_V_per_m2": -11.5, "asymmetry": 0.62, "Vzz_axis": "at 64° to its shortest bond (to Sb)"}, "Au4": {"isomer_shift_mm_per_s": null, "quadrupole_splitting_mm_per_s": -2.23, "Vzz_1e21_V_per_m2": -19.2, "asymmetry": 0.76, "Vzz_axis": "at 21° to its shortest bond (to Sb)"}}}, "ground_state": {"method": "r²SCAN", "program": "dft", "energy_above_hull_meV_per_atom": 64, "magnetic_order": "none"}, "notes_on_the_results": {"notes": ["The parameters are for atoms at rest. Velocities are for the γ ray of 77.3 keV. The splitting has the sign of eQVzz, for the ground level's tabulated quadrupole moment Q of +547 mb (Stone, IAEA, INDC(NDS)-0833, 2021). A site's number counts its element's sites in the structure's order.", "At Au1 the isomer shift comes out as +0.90 mm/s.", "At Au2 the isomer shift comes out as +0.89 mm/s.", "At Au3 the isomer shift comes out as +0.62 mm/s.", "At Au4 the isomer shift comes out as +1.84 mm/s.", "By Löwdin's projections in the DFT code, Au1's d orbitals hold 9.71 electrons, and dxy + dx²−y² − (dxz + dyz)/2 − dz² is −0.03, with z along the axis of Vzz; Au2's d orbitals hold 9.73 electrons, and dxy + dx²−y² − (dxz + dyz)/2 − dz² is −0.06, with z along the axis of Vzz; Au4's d orbitals hold 9.72 electrons, and dxy + dx²−y² − (dxz + dyz)/2 − dz² is +0.05, with z along the axis of Vzz. These counts move charge from anions to cations, so they compare only between sites with like neighbours, and to about 0.03 electron. A positive imbalance makes Vzz more positive, but uneven p orbitals, which aren't counted, often outweigh it.", "The isomer shift is against a source in Pt, from the density at the nucleus by a straight line that is fitted to the measured shifts of 12 sites. It misses those by nearly a fifth of their range, so the shift isn't given as a value."]}, "run_times": {"this_property": ["r²SCAN single point with electric field gradients (11 atoms, 864 k-points): 99 s on 16 vCPUs (Intel Xeon).", "r²SCAN single point with electric field gradients on a coarser k-mesh as a check (11 atoms, 384 k-points): 1.7 min on 4 vCPUs (Intel Xeon).", "r²SCAN single point (11 atoms, 378 k-points): 19 s on 16 vCPUs (AMD EPYC).", "Together these used 38 vCPU-minutes."]}}